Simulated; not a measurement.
{"formula": "Hg3NpSe2Cl6", "space_group": "C2/m", "property": "relaxed structure and formation energy", "method": {"name": "r²SCAN+U (U = 1 eV on Np)", "program": "dft", "known_error": "On 18 oxides and halides of Np and Pu in our tests, each left out of the fit of its elements' energies, it missed measured formation enthalpies by 0.04 eV per atom on average, but, partly against estimated enthalpies, it put some halides 0.05 to 0.27 too low."}, "notes": ["A learned potential took the relaxation's first steps, and DFT finished it. No distortion of lower symmetry was looked for, except any that an order of spins or orbitals brings, so the crystal may be unstable against one.", "The values with spin–orbit coupling rest on a further run, with no atom moved and the spins started along c. All the others leave it out.", "The hull is built from a list of measured and predicted phases of these elements, in the same method. Most of those were relaxed by a learned potential and then loosely by DFT, which in a few left the potential's cell as it was.", "The energies of the metals with a U, and of O₂, F₂ and Cl₂, each have a shift that is fitted to measured formation enthalpies.", "In our tests on halides, partly against estimated enthalpies, the method favoured trivalent Np too much, by up to 0.25 eV per atom, which bears on the energy above the hull.", "A label such as Hg1 counts that element's sites, in the structure's order.", "Our list of phases has no other structure of this formula, so none was compared.", "The moments on neptunium are the spins alone, without the orbital moment, which opposes the spin and is usually as large or larger. The real moments on neptunium, and their order, may be quite different, or they may vanish.", "Neptunium has no stable isotope, so this crystal is radioactive.", "The formation energy isn't corrected for spin–orbit coupling.", "In our tests on NpO₂ and PuO₂, the gap in r²SCAN+U was 0.9 to 1.4 eV too narrow (against the measured gaps in McCleskey et al., J. Appl. Phys. 113, 013515, 2013).", "r²SCAN+U can choose the wrong magnetic order, or give one to a crystal that really has none."], "caution": "Some of these results are doubtful; see the notes after them.", "structure": {"cell": {"a": 15.391, "b": 7.616, "c": 6.664, "beta": 114.43}, "sites": [["Hg", "2a", 0, 0, 0], ["Hg", "4e", 0.25, 0.25, 0], ["Np", "2d", 0, 0.5, 0.5], ["Se", "4i", 0.1806, 0, 0.1414], ["Cl", "4i", 0.408, 0, 0.0651], ["Cl", "8j", 0.1125, 0.2524, 0.4801]], "relaxed_in": "r²SCAN+U (U = 1 eV on Np)", "before_relaxation": {"source": "a calculated one from the Alexandria database", "space_group": "C2/m", "cell": {"a": 15.384, "b": 7.675, "c": 6.905, "beta": 113.41}, "sites": [["Hg", "2a", 0, 0, 0], ["Hg", "4e", 0.25, 0.25, 0], ["Np", "2d", 0, 0.5, 0.5], ["Se", "4i", 0.1819, 0, 0.1485], ["Cl", "4i", 0.4118, 0, 0.0825], ["Cl", "8j", 0.1136, 0.2557, 0.4838]]}}, "values": {"formation_energy_eV_per_atom": -1.169, "energy_above_hull_meV_per_atom": 45, "band_gap_eV": 1.99, "gap_is_direct": false, "least_direct_gap_eV": 2.07, "density_g_per_cm3": 5.65, "volume_Å3_per_atom": 29.64, "magnetic_order": "ferromagnetic", "kind_of_order_is_decided_in_this_method": false, "net_moment_μB_per_formula_unit": 3.0, "band_gap_with_spin_orbit_eV": 1.93, "dimensions_of_bonding": 3, "is_polar": false, "nearest_neighbours_Å": {"Hg–Se": 2.54, "Np–Cl": 2.6}, "neighbours": {"Hg1": "2 Se at 2.54 Å (180° apart)", "Hg2": "2 Se at 2.55 Å (180° apart) and 4 Cl (2 at 2.98 and 2 at 3.23 Å)", "Np": "6 Cl (4 at 2.60 and 2 at 2.65 Å) [NpCl₆ octahedron]", "Se": "3 Hg (1 at 2.54 and 2 at 2.55 Å)", "Cl1": "1 Np at 2.65 Å and 2 Hg at 2.98 Å", "Cl2": "1 Np at 2.60 Å and 1 Hg at 3.23 Å"}, "shortest_distances_of_other_pairs_Å": {"Hg–Hg": 3.81}, "lowest_mixture_of_other_formulas": [{"formula": "Hg3Se2Cl2", "space_group": "I2_13", "share_of_atoms": 0.438, "formation_energy_eV_per_atom": -0.566, "structure_is_from": "the Materials Project"}, {"formula": "NpCl3", "space_group": "P6_3/m", "share_of_atoms": 0.333, "formation_energy_eV_per_atom": -2.461, "structure_is_from": "the Materials Project"}, {"formula": "HgCl2", "space_group": "Pnma", "share_of_atoms": 0.188, "formation_energy_eV_per_atom": -0.78, "structure_is_from": "the Materials Project"}, {"formula": "Se", "share_of_atoms": 0.042}], "energy_above_that_mixture_meV_per_atom": 45}, "notes_on_the_results": {"notes": ["The lowest orders that were compared lie within 1 meV per magnetic atom of each other, so in this method the crystal would order only below about 10 K, if at all, unless other pairs of spins couple more strongly.", "Through its 2 Se, Hg1 shares corners with 4 Hg (Hg–Se–Hg 115°). Through its 2 Se and 4 Cl, Hg2 shares edges with 2 Hg and 2 Np, and corners with 2 Hg (Hg–Se–Hg 115°). Through its 6 Cl, Np shares edges with 4 Hg.", "The formation energy is relative to solid Hg, Np's fitted energy, trigonal Se and Cl₂'s fitted energy.", "The magnetic order is undecided, since the lowest states are too close to rank with confidence.", "The gap depends on the order: in r²SCAN+U and on the same k-points, another state, with opposed spins and no net moment, has a gap that is 0.05 eV wider.", "Occupations of the f shells' natural orbitals, out of 1 for each spin, with U = 1 eV on Np: Np, majority 1.00 × 3, 0.16, 0.15, 0.13, 0.00 and minority 0.11, 0.10, 0.09, 0.03 × 3, 0.00. These 5f orbitals are found without spin–orbit coupling, which would mix them, so the real states are combinations of them.", "The electrons with a U may settle in several states, and this is the lowest that a search found in this cell.", "The band gap is indirect, from the zone-boundary point k = (0.5, 0.5, 0) to Γ. Both edges of the gap belong to the majority spin. The least direct gap within one spin lies at the zone-boundary point k = (0.5, 0.5, 0). Here k is in the reciprocal axes of the conventional cell."]}, "run_times": {"relaxation_and_ground_state": ["The learned potential PET-OMat, first guess at the structure, which DFT may not use (12 atoms): 9 s on 4 vCPUs (Intel Xeon).", "r²SCAN+U single point, 9 runs (12 atoms): from 30 s (16 k-points, spin-polarised, light settings) to 2.4 min (30 k-points, spin-polarised) on 4 vCPUs (Intel Xeon), summing to 9.1 min.", "r²SCAN+U single point, 5 runs (24 atoms, spin-polarised, light settings): from 16 s (15 k-points) to 52 s (24 k-points) on 16 vCPUs (Intel Xeon), summing to 2.9 min.", "r²SCAN+U search for the lowest filling of the orbitals, 2 runs (12 atoms, 9 k-points, spin-polarised, light settings): 29 to 36 s each on 4 vCPUs (Intel Xeon).", "r²SCAN+U relaxation, 4 runs (spin-polarised): from 2.1 min (12 atoms, 120 k-points, 2 steps) to 3.9 min (12 atoms, 30 k-points, 11 steps) on 16 vCPUs (Intel Xeon), summing to 12 min.", "r²SCAN+U single point with band energies, 3 runs (12 atoms, 128 k-points, spin-polarised): from 65 s (bands at 30 k-points) to 89 s (bands at 78 k-points) on 16 vCPUs (Intel Xeon), summing to 3.9 min.", "r²SCAN+U single point with band energies (12 atoms, 16 k-points, bands at 13 k-points, spin-polarised): 92 s on 4 vCPUs (Intel Xeon).", "r²SCAN+U+SOC single point with band energies (12 atoms, 16 k-points, bands at 13 k-points): 1.8 min on 16 vCPUs (Intel Xeon).", "Together these used 6.4 vCPU-hours."]}}